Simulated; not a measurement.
{"formula": "MnGa4", "space_group": "Im-3m", "property": "relaxed structure and ground state", "method": {"name": "SCAN", "program": "VASP 6.6.1", "in_general": "The crystal is relaxed with density functional theory in VASP, a plane-wave PAW code, using SCAN, a meta-GGA functional, with spin. DFT starts from a learned potential's guess (PET-MAD or PET-OMat) where that lies near the starting structure, and from the starting structure too where the guess goes far. A few collinear magnetic orders are tried wherever a moment survives, and the relaxation keeps the starting symmetry unless such an order lowers it. All this is at 0 K, for perfectly ordered crystals, without zero-point energy, spin–orbit coupling, a Hubbard U or long-range dispersion forces. VASP gives the energies, forces and stresses, and our own optimiser moves the atoms and the cell, with the stress corrected for the finite cutoff."}, "values": {"volume_Å3_per_atom": 17.0, "density_g_per_cm3": 6.52, "formation_energy_eV_per_atom": -0.134, "band_gap_eV": 0.0, "magnetic_order": "antiferromagnetic", "net_spin_moment_μB_per_formula_unit": 0.0, "largest_atomic_spin_moment_μB": 1.68}, "structure": {"cell": {"a": 5.539}, "sites": [["Mn", "2a", 0, 0, 0], ["Ga", "8c", 0.25, 0.25, 0.25]], "relaxed_in": "SCAN", "starting_structure": "a calculated one from the Materials Project", "before_relaxation": {"space_group": "Im-3m", "cell": {"a": 5.544}, "sites": [["Mn", "2a", 0, 0, 0], ["Ga", "8c", 0.25, 0.25, 0.25]]}}, "notes_on_the_results": {"notes": ["Relaxed MnGa₄: space group Im-3m, 5 atoms in the primitive cell, 17.00 Å³ per atom, 6.52 g/cm³", "Neighbours: Mn has 8 Ga at 2.40 Å [cube]. Ga has 2 Mn at 2.40 Å (180° apart) and 6 Ga at 2.77 Å.", "Formation energy: −0.134 eV per atom, from antiferromagnetic δ-Mn (space group Im-3m, not its usual form) and α-Ga (space group Cmce).", "Magnetism: antiferromagnetic, with no net moment. Spins are opposed in all of the Mn–Mn pairs at 4.80 Å and in none at 5.54 Å. The spins form alternating (100) layers, 2.8 Å apart. The moments within atomic spheres, whose radii are about 0.4 of each atom's shortest bond and so grow with it, are Mn ±1.68 μB.", "This is the lowest state found from nine collinear starts. On the structure relaxed from parallel spins, rougher runs with fewer k-points give the states these energies in meV per Mn, by the share of Mn–Mn pairs that are opposed: this order (all at 4.78 Å and none at 5.52 Å), −113; parallel (1.0 μB on Mn), 0; half at 4.78 Å and 2/3 at 5.52 Å, +14.5; half at 4.78 Å and all at 5.52 Å (1.1 μB on Mn), +93. With each relaxed and with the full k-points, this state lies 98 meV per Mn below parallel spins. The list leaves out the state without moments, which lies at +145.", "Band gap (SCAN): none, so it is a metal. The density of states at the Fermi level, averaged over about 0.1 eV, is 0.23 per eV per atom."]}, "run_times": {"this_calculation": ["VASP, SCAN single point, 14 runs: from 12 min to 3.4 h (both of those: 10 atoms, 128 k-points, spin-polarised, light settings) on 4 vCPUs, summing to 18 h.", "VASP, SCAN single point (10 atoms, 7×7×7 k-mesh, spin-polarised): 48 min on 16 vCPUs (AMD EPYC).", "The learned potential PET-OMat, finite-difference Hessian to precondition DFT's relaxation, 4 runs: from 8 s to 12 s (both of those: 5 atoms) on 4 vCPUs, summing to 36 s.", "VASP, SCAN relaxation, 4 runs (spin-polarised): from 24 min (10 atoms, 128 k-points, 3 steps) to 2.9 h (10 atoms, 108 k-points, 5 steps) on 16 vCPUs (AMD EPYC), summing to 5.6 h.", "VASP, SCAN single point, with its SCF unconverged (10 atoms, 7×7×7 k-mesh, spin-polarised): 2.4 h on 16 vCPUs (AMD EPYC).", "VASP, check of an input that wasn't run, unfinished: 2 s on 16 vCPUs (AMD EPYC).", "VASP, SCAN single point with band energies (10 atoms, 7×7×7 k-mesh, bands at 48 k-points, spin-polarised): 28 min on 16 vCPUs (AMD EPYC).", "Together these used 221 vCPU-hours."]}}